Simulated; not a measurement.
{"formula": "SbSe2", "space_group": "Cmcm", "property": "optical response and colour of a metal", "method": {"name": "r²SCAN+rVV10", "program": "dft", "known_error": "In our tests on 21 metals, its reflectance near 633 nm missed the measured one by 4 percentage points in the median, but by 19 to 28 in copper, TiN and AuAl₂, and in an earlier test by 38 in VN."}, "notes": ["The spectrum is that of independent particles, without local fields or spin–orbit coupling. The free electrons' damping isn't calculated, but taken as 0.1 eV. The transitions between bands are smeared by 0.1 eV, and their lifetimes, which would smooth peaks and dips, are left out.", "A reflectance is a flat surface's at normal incidence, and the colour is that of its mirror reflection in daylight. They and ε are means over polarisations. The film is free-standing and has that mean ε, and the sunlight is AM1.5G. The sphere is far smaller than the wavelength, and a value for a range is a mean over photon energy.", "The lowest plasmon is taken as the first energy at which ε₁ rises through zero with an ε₂ under 2, or under 5 if that zero is sharp. The strongest peak of energy loss can lie far higher."], "structure": {"cell": {"a": 3.987, "b": 13.931, "c": 5.563}, "sites": [["Sb", "4c", 0, 0.1622, 0.25], ["Se", "4c", 0, 0.5179, 0.25], ["Se", "4c", 0, 0.8153, 0.25]], "relaxed_in": "r²SCAN+rVV10", "starting_structure": "a calculated one from the Alexandria database"}, "values": {"unscreened_plasma_energy_of_free_electrons_eV": 3.65, "least_unscreened_plasma_energy_over_polarisations_eV": 2.57, "polarisation_of_plasmon_and_onset": "along c", "lowest_plasmon_eV": 6.9, "interband_onset_eV": null, "reflectance_percent": {"450 nm": 60, "550 nm": 56, "633 nm": 56, "650 nm": 55}, "permittivity_at_633_nm": {"ε1": 8.5, "ε2": 19}, "interband_ε2": {"0.5 eV": 11, "0.75 eV": 33, "1 eV": 58, "1.25 eV": 26, "1.5 eV": 19, "2 eV": 19, "3 eV": 21, "5 eV": 4.7}, "colour_CIELAB": {"L*": 80, "a*": 0, "b*": -3, "C*": 3}, "sunlight_absorbed_by_an_opaque_piece_percent": 45, "daylight_through_a_10_nm_film_percent": 19, "width_of_hyperbolic_range_eV": 0.0, "absorption_of_a_small_sphere_in_water_um2_per_um3": {"400 to 700 nm": 7.4, "700 to 1350 nm": 2.7}, "mean_interband_ε2_from_800_to_2500_nm": 32}, "ground_state": {"method": "r²SCAN+rVV10", "program": "dft", "energy_above_hull_meV_per_atom": 93, "magnetic_order": "none"}, "notes_on_the_results": {"notes": ["The free electrons' plasma energy is 3.65 eV (2.7 along a, 2.6 along b and 5.1 along c). The plasmon is given for light polarised along c, where the crystal conducts best. That polarisation's ε₁ first rises through zero at 0.53 eV, but with an ε₂ of 36 that is too damped to count as a plasmon. The lowest zero that is sharp, or has little loss, is the plasmon at 6.90 eV. By axis, the lowest plasmons are: none under 8 eV (a zero at 0.60 eV is too damped) along a, 7.58 eV (a zero at 0.52 eV is too damped) along b and 6.90 eV (a zero at 0.53 eV is too damped) along c.", "Up to 8 eV, the mean ε₂ of the transitions between bands has local peaks of 61 at 1.0 eV and 25 at 2.5 eV. For light polarised along c, the ε₂ of the transitions between bands is already over 1 at 0.3 eV, the lowest energy that is looked at, so no onset is given. A clear window, in which it stays under 1 just above the plasmon, is looked for only where the plasmon lies under 5 eV.", "At 633 nm, by axis, ε is 24 + 14i along a, 22 + 14i along b and −20 + 29i along c. Depending on the polarisation, it reflects 48% along a, 47% along b and 74% along c, a contrast of 27 points.", "The absorption of a small sphere of it in water has no strong, clear peak between 0.5 and 5 eV, but rises to 113 μm² per μm³ by 5 eV. The sphere's plasmon needs ε₁ near −3.5 and a small ε₂.", "From 0.96 eV to 3.31 eV, ε₁ is negative for one polarisation and positive for another, and that is the widest of several such stretches. But to count as hyperbolic it has to be larger in size than ε₂ in both, and no such range is 0.05 eV wide. Within that stretch it comes nearest at 1.36 eV, where ε is 18 + 7.7i along a, 18 + 12i along b and −43 + 43i along c.", "The remaining notes are on the crystal's structure and ground state.", "The crystal lies 93 meV per atom above another structure of this formula, one built by analogy with a form of BiSe₂, in space group C2/m, whose strongest bonds, judged by their lengths, form layers."]}, "run_times": {"this_property": ["r²SCAN+rVV10 single point with independent-particle optics (6 atoms, 384 k-points, 92 bands, k·p interpolation between the k-points): 82 s on 4 vCPUs (AMD EPYC)."]}}